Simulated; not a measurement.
{"formula": "ZrFe4Pd", "space_group": "F-43m", "property": "orbital make-up of the electronic states", "method": {"name": "r²SCAN, with Löwdin's projections of the states", "program": "our DFT code", "known_error": "In our tests on 61 crystals, our DFT code and VASP agreed within 0.05 eV on a centre and 1 point on a share nine times in ten, but another choice of orbitals often changes a share by 10 to 60% of itself, and typically moves a centre by 0.1 eV, or by 0.3 for an early metal's d and 0.7 for a metal's p."}, "notes": ["Our DFT code projects the states on free atoms' orbitals, made orthogonal by Löwdin's method, and our own script averages over energy, so counts and shares are approximate.", "A shell's centre is the mean energy of the middle 80% of its filled states, over all its element's atoms, and its marks are the means around their 10% and 90% points. Its count includes its share of the bonds, so a formally empty shell has one too.", "Energies are from the Fermi level, and states are counted down to −12 eV, or −17 for Zr 4d. A shell may have gaps between its marks, so its centre is a mean and needn't be a level. Weight in a distant band can pull a mark far out, and the centre too.", "Densities of states are of both spins, and are converged to about 5%, except beside narrow peaks and in dips. Those at the Fermi level are averaged over about 0.1 eV, so beside a steep edge they take in its tail.", "The rest of the states lies in shells that aren't named, such as most elements' outer s, or in no orbital, as between the atoms. Most metals' empty p shells aren't projected on, so their neighbours' counts and shares take in part of that weight.", "The remaining notes are on the crystal's structure and ground state.", "r²SCAN puts the magnetic metals Cr, Fe and Co too low in energy beside many of their compounds, so one that has been made can seem unstable, most of all where that element is among its competing phases.", "r²SCAN can give a metal moments that are too large, or that the real one lacks, and can choose the wrong order."], "values": {"filled_shells": {"Zr 4d": {"electrons_per_atom": 3.2, "centre_eV": -2.4, "lower_mark_eV": -4.8, "upper_mark_eV": -0.5}, "Fe 3d": {"electrons_per_atom": 6.7, "centre_eV": -2.49, "lower_mark_eV": -4.4, "upper_mark_eV": -0.8}, "Pd 4d": {"electrons_per_atom": 9.2, "centre_eV": -3.31, "lower_mark_eV": -4.7, "upper_mark_eV": -1.6}}, "states_at_the_fermi_level_per_eV_per_atom": 0.87, "mean_states_per_eV_per_atom_in_ranges_from_the_fermi_level": {"−1.5 to 0 eV": 1.13, "−0.3 to 0 eV": 0.83, "0 to 0.3 eV": 0.57, "0 to 1.5 eV": 0.7}, "shares_at_the_fermi_level_percent": {"Fe 3d": 60, "Zr 4d": 17, "Pd 4d": 9, "the rest": 15}, "states_at_the_fermi_level_per_eV_per_atom_of_its_element": {"Zr 4d": 0.87, "Fe 3d": 0.79, "Pd 4d": 0.45}}, "structure": {"cell": {"a": 6.932}, "sites": [["Zr", "4a", 0, 0, 0], ["Fe", "16e", 0.625, 0.625, 0.625], ["Pd", "4c", 0.25, 0.25, 0.25]], "relaxed_in": "r²SCAN", "starting_structure": "a calculated one from the Alexandria database"}, "ground_state": {"method": "r²SCAN", "program": "our DFT code", "energy_above_hull_meV_per_atom": 102, "magnetic_order": "ferrimagnetic"}, "notes_on_the_results": {"notes": ["Within 1.5 eV of the Fermi level the density of states, per eV and atom and averaged over about 0.1 eV, is highest (1.81) at −1.35 eV. It stays above half of that from −2.73 to −0.73 eV, which reaches beyond those 1.5 eV. Within 1.5 eV of the Fermi level it is lowest (0.31) at +0.90 eV."]}, "run_times": {"this_property": ["Our DFT code, r²SCAN single point with density of states (6 atoms, 9×9×9 k-mesh, 16×16×16 k-mesh for the density of states, spin-polarised): 1.9 min on 4 vCPUs (Intel Xeon)."]}}